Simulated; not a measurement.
{"formula": "Ca2CuSi3", "space_group": "Fmmm", "property": "Bader charges", "method": {"name": "r²SCAN, with Bader's analysis of the density", "program": "our DFT code", "known_error": "In our tests on over 100 crystals, our DFT code's and VASP's mean charges of an element differed by 0.01 e in the median, and by about 0.3 e at most, in perchlorates, where our DFT code's match a calculation with all the electrons."}, "notes": ["A Bader charge is not an oxidation state: in a salt it's usually smaller, and in an alloy it also counts how the atoms share the space.", "Our own script averages the atoms' charges, and gives any maximum of the density on a bond between two like atoms of a non-metal or metalloid to those atoms.", "Electrons between the atoms, as in an electride, count as an atom's unless the density has a maximum there."], "structure": {"cell": {"a": 8.027, "b": 8.687, "c": 13.907}, "sites": [["Ca", "8f", 0.25, 0.25, 0.25], ["Ca", "8h", 0, 0.2458, 0], ["Cu", "8i", 0, 0, 0.3332], ["Si", "8i", 0, 0, 0.1683], ["Si", "16n", 0.2461, 0, 0.4159]], "relaxed_in": "r²SCAN", "starting_structure": "a calculated one, made by putting other elements into a structure from the Materials Project or the Crystallography Open Database and relaxing it with the learned potential PET-OMat"}, "values": {"mean_charges_e": {"Ca": 1.4, "Cu": -0.6, "Si": -0.73}, "mean_basin_volumes_Å3": {"Ca": 14.0, "Cu": 19.8, "Si": 24.5}}, "ground_state": {"method": "r²SCAN", "program": "our DFT code", "energy_above_hull_meV_per_atom": 0, "magnetic_order": "none"}, "run_times": {"this_property": ["Our DFT code, r²SCAN single point with Bader charges (12 atoms, 360 k-points): 38 s on 4 vCPUs (AMD EPYC)."]}}